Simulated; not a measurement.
{"formula": "V12Al3As", "space_group": "Pmmm", "property": "relaxed structure and formation energy", "method": {"name": "r²SCAN", "program": "dft", "known_error": "On magnetic metals in our tests, it missed measured formation enthalpies by 0.08 eV per atom and volumes by 2% on average. Its competing phases and elements may have used any of our builds. Put on one zero, their energies agreed within 0.13 meV per atom in nine of ten, but about one magnetic run in fifty ended in another state."}, "notes": ["A learned potential took the relaxation's first steps, and DFT finished it. No distortion of lower symmetry was looked for, except any that an order of spins or orbitals brings, so the crystal may be unstable against one.", "The hull is built from a list of measured and predicted phases of these elements, in the same method. Most of those were relaxed by a learned potential and then loosely by DFT, which in a few left the potential's cell as it was.", "In our tests the cohesive energies of 22 transition metals missed by 0.4 eV per atom on average, and a compound carries its elements' errors in proportion.", "The states at the Fermi level are averaged over about 0.1 eV.", "A label such as V1 counts that element's sites, in the structure's order.", "The formation energy is relative to bcc V, fcc Al and black As (not its usual form).", "Our list of phases has no other structure of this formula, so none was compared.", "r²SCAN can give a metal moments that are too large, or that the real one lacks, and can choose the wrong order."], "caution": "Some of these results are doubtful; see the notes after them.", "values": {"formation_energy_eV_per_atom": -0.26, "energy_above_hull_meV_per_atom": 80, "cohesive_energy_eV_per_atom": 4.62, "band_gap_eV": 0.0, "states_at_fermi_level_per_eV_per_atom": 1.2, "unenhanced_sommerfeld_coefficient_mJ_per_K2_per_mol_of_atoms": 2.84, "density_g_per_cm3": 5.82, "volume_Å3_per_atom": 13.67, "magnetic_order": "antiferromagnetic", "kind_of_order_is_decided_in_this_method": false, "net_moment_μB_per_formula_unit": 0.0, "dimensions_of_bonding": 3, "is_polar": false, "nearest_neighbours_Å": {"V–V": 2.35, "V–As": 2.64, "V–Al": 2.66}, "neighbours": {"V1 and V3": "10 V (2 at 2.36 to 2.42 and 8 at 2.93 to 2.96 Å) and 4 Al at 2.67 to 2.69 Å", "V2 and V4": "10 V (2 at 2.35 to 2.42 and 8 at 2.89 to 2.94 Å), 2 Al at 2.66 to 2.67 Å and 2 As at 2.67 Å", "V5": "10 V (2 at 2.38 to 2.41 and 8 at 2.89 to 2.96 Å), 1 As at 2.64 Å and 3 Al (2 at 2.67 and 1 at 2.71 Å)", "Al1 and Al2": "12 V at 2.66 to 2.71 Å [icosahedron]", "As": "12 V (4 at 2.64 and 8 at 2.67 Å) [AsV₁₂ icosahedron]"}, "lowest_mixture_of_other_formulas": [{"formula": "V3Al", "space_group": "Fm-3m", "share_of_atoms": 0.75, "formation_energy_eV_per_atom": -0.278, "structure_is_from": "our own calculations"}, {"formula": "V3As", "space_group": "Pm-3n", "share_of_atoms": 0.25, "formation_energy_eV_per_atom": -0.527, "structure_is_from": "the Materials Project"}], "energy_above_that_mixture_meV_per_atom": 80}, "structure": {"cell": {"a": 4.793, "b": 4.772, "c": 9.563}, "sites": [["V", "2m", 0, 0.2522, 0], ["V", "2n", 0, 0.2534, 0.5], ["V", "2s", 0.5, 0, 0.1265], ["V", "2s", 0.5, 0, 0.3748], ["V", "4x", 0.2514, 0.5, 0.2542], ["Al", "1f", 0.5, 0.5, 0], ["Al", "2q", 0, 0, 0.252], ["As", "1h", 0.5, 0.5, 0.5]], "relaxed_in": "r²SCAN", "before_relaxation": {"source": "a calculated one from the Alexandria database", "space_group": "Pmmm", "cell": {"a": 4.748, "b": 4.772, "c": 9.715}, "sites": [["V", "2m", 0, 0.24, 0], ["V", "2n", 0, 0.2436, 0.5], ["V", "2s", 0.5, 0, 0.1235], ["V", "2s", 0.5, 0, 0.377], ["V", "4x", 0.2577, 0.5, 0.2534], ["Al", "1f", 0.5, 0.5, 0], ["Al", "2q", 0, 0, 0.2508], ["As", "1h", 0.5, 0.5, 0.5]]}}, "notes_on_the_results": {"notes": ["The relaxed crystal is itself among the listed phases, one from Alexandria.", "The magnetic order is undecided, since the lowest states are too close to rank with confidence.", "In its magnetic order, a distortion shifts atoms by up to 0.02 Å, which is averaged out in the structure that is given."]}, "run_times": {"relaxation_and_ground_state": ["The learned potential PET-OMat, first guess at the structure, which DFT may not use (16 atoms): 8 s on 4 vCPUs (AMD EPYC).", "r²SCAN single point, 3 runs (16 atoms): from 22 s (196 k-points, light settings) to 30 s (48 k-points, spin-polarised) on 4 vCPUs, summing to 78 s.", "r²SCAN single point, 47 runs (spin-polarised): from 10 s (16 atoms, 224 k-points, light settings) to 2.1 min (32 atoms, 96 k-points, light settings) on 16 vCPUs, summing to 27 min.", "r²SCAN relaxation, 5 runs (spin-polarised): from 33 s (16 atoms, 180 k-points, 7 steps) to 1.7 min (32 atoms, 90 k-points, 8 steps) on 16 vCPUs (AMD EPYC), summing to 5.2 min.", "r²SCAN single point, 6 runs (16 atoms, 196 k-points, spin-polarised, light settings): 26 s to 4.1 min each on 16 vCPUs (AMD EPYC), summing to 14 min.", "r²SCAN single point with band energies (32 atoms, 224 k-points, bands at 120 k-points, spin-polarised): 3.0 min on 16 vCPUs (AMD EPYC).", "Together these used 13 vCPU-hours."]}}